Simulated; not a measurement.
{"formula": "(NO2)2(S3O10)", "space_group": "Cc", "property": "spontaneous polarisation and its reversal", "method": {"name": "r²SCAN+rVV10, by the Berry phase along a path from a relaxed non-polar structure, at 0 K", "program": "The DFT code, with our own scripts for that structure, the path, the branch and the barrier", "known_error": "In our tests on 22 ferroelectric phases, the polarisation at 0 K was typically 28% from the one measured at finite temperature and usually too high, by half or more in all five with barriers under 5 meV per atom. At worst it was 6.6 times the measured one in SrBi₂Ta₂O₉ and 3.5 times in Sn₂P₂S₆, or 1.9 and 2.3 times other published values, which we took up only after seeing those misses. No measurement tests the barrier or the field."}, "notes": ["The polarisation is the change from the reference, a non-polar structure halfway to the reversed crystal, on the one branch that the Berry phase follows over 7 points of a path from there to the crystal, which are interpolated and not relaxed. It is the charge that this route carries, and one that moves other atoms, or turns whole molecules, can give another size or the opposite sign.", "The components add as vectors along the cell's oblique axes, and so aren't projections.", "The reference was relaxed with its symmetry held, and is given with its own axes, origin and order of sites.", "The reference is the top of the path. Another route could be easier.", "The ideal field comes from the path's steepest slope of the energy against the polarisation, with the whole crystal turning over at once. Real crystals switch at far lower fields, by moving the walls between domains, if they don't break down first.", "The remaining notes are on the crystal's structure and ground state.", "In a crystal of molecules, the gap in r²SCAN+rVV10 was typically 35 to 45% narrower than by G₀W₀ in our tests."], "structure": {"cell": {"a": 19.248, "b": 7.056, "c": 7.485, "beta": 101.62}, "sites": [["N", "4a", 0, 0.1539, 0], ["N", "4a", 0.1941, 0.3461, 0.3443], ["S", "4a", 0.1999, 0.1791, 0.842], ["S", "4a", 0.3471, 0.2224, 0.9895], ["S", "4a", 0.4944, 0.1792, 0.9964], ["O", "4a", 0.0325, 0.4969, 0.5145], ["O", "4a", 0.0582, 0.1258, 0.0244], ["O", "4a", 0.1358, 0.374, 0.3103], ["O", "4a", 0.1617, 0.0029, 0.821], ["O", "4a", 0.1951, 0.2912, 0.0008], ["O", "4a", 0.1965, 0.291, 0.6793], ["O", "4a", 0.2526, 0.3239, 0.3775], ["O", "4a", 0.2852, 0.0902, 0.8876], ["O", "4a", 0.3469, 0.2245, 0.1794], ["O", "4a", 0.3471, 0.3969, 0.8927], ["O", "4a", 0.4091, 0.0903, 0.9523], ["O", "4a", 0.4415, 0.3235, 0.4751], ["O", "4a", 0.4982, 0.2908, 0.837], ["O", "4a", 0.4987, 0.2916, 0.1595]], "relaxed_in": "r²SCAN+rVV10", "starting_structure": "a calculated one from the Materials Project"}, "values": {"spontaneous_polarisation_μC_per_cm2": 1.8, "switching_barrier_upper_bound_meV_per_atom": 3.6, "polar_well_depth_upper_bound_meV_per_atom": 3.6, "ideal_switching_field_upper_bound_MV_per_cm": 39.5, "its_components_along_the_axes_μC_per_cm2": {"a": 0.0, "c": -1.8}, "quanta_between_branches_μC_per_cm2": {"a": 61.9, "c": 24.1}, "shifts_along_the_polarisation_Å": {"N1": 0.1, "N2": 0.11, "S1": 0.14, "S2": -0.4, "S3": 0.12, "O1": 0.11, "O2": 0.15, "O3": 0.13, "O4": 0.17, "O5": 0.16, "O6": 0.11, "O7": 0.09, "O8": 0.13, "O9": -0.56, "O10": -0.93, "O11": 0.12, "O12": 0.06, "O13": 0.1, "O14": 0.15}, "reference_band_gap_eV": 2.38, "reference_energy_above_the_crystal_meV_per_atom": 3.6, "reference_structure": {"space_group": "C2/c", "cell": {"a": 19.065, "b": 7.101, "c": 7.334, "beta": 101.92}, "sites": [["N", "8f", 0.1481, 0.1386, 0.3248], ["S", "4e", 0, 0.7256, 0.25], ["S", "8f", 0.1502, 0.336, 0.8271], ["O", "8f", 0.0007, 0.1724, 0.9178], ["O", "8f", 0.063, 0.4235, 0.7822], ["O", "8f", 0.0886, 0.1565, 0.2936], ["O", "8f", 0.1539, 0.2236, 0.6654], ["O", "8f", 0.1554, 0.2256, 0.9944], ["O", "8f", 0.1873, 0.4873, 0.3442], ["O", "8f", 0.2071, 0.1145, 0.3562]]}}, "ground_state": {"method": "r²SCAN+rVV10", "program": "dft", "energy_above_hull_meV_per_atom": 0, "magnetic_order": "none"}, "notes_on_the_results": {"notes": ["The shifts of the crystal's sites run from the reference to the crystal, and are measured from the mean of the O atoms. The largest shift in any direction is 1.05 Å, of O.", "The path has a gap at every point that was calculated."]}, "run_times": {"this_property": ["r²SCAN+rVV10 relaxation, 2 runs (38 atoms): 75 s (100 k-points, 2 steps) and 5.8 min (24 k-points, 15 steps) on 16 vCPUs.", "r²SCAN+rVV10 single point with band energies, 3 runs (38 atoms, 30 k-points): from 28 s (bands at 10 k-points) to 49 s (bands at 65 k-points) on 16 vCPUs (AMD EPYC), summing to 2.0 min.", "r²SCAN+rVV10 single point with Berry-phase polarisation, 7 runs (38 atoms, 4×4×4 k-mesh): 77 s to 2.5 min each on 16 vCPUs, summing to 13 min.", "Together these used 5.9 vCPU-hours."]}}